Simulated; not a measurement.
{"formula": "Sc3Pd5", "space_group": "Cmmm", "property": "relaxed structure and formation energy", "method": {"name": "r²SCAN", "program": "dft", "known_error": "On alloys and other crystals with few anions or none in our tests, it missed measured formation enthalpies by 0.05 eV per atom and volumes by 1.5% on average. Its competing phases and elements may have used any of our builds. Put on one zero, their energies agreed within 0.13 meV per atom in nine of ten, but about one magnetic run in fifty ended in another state."}, "notes": ["A learned potential took the relaxation's first steps, and DFT finished it. No distortion of lower symmetry was looked for, except any that an order of spins or orbitals brings, so the crystal may be unstable against one.", "The hull is built from a list of measured and predicted phases of these elements, in the same method. Most of those were relaxed by a learned potential and then loosely by DFT, which in a few left the potential's cell as it was.", "In our tests the cohesive energies of 22 transition metals missed by 0.4 eV per atom on average, and a compound carries its elements' errors in proportion.", "The states at the Fermi level are averaged over about 0.1 eV.", "A label such as Sc1 counts that element's sites, in the structure's order.", "The formation energy is relative to hcp Sc (ferromagnetic in r²SCAN, unlike the real metal; the moments lower that metal by about 40 meV per Sc atom) and fcc Pd (ferromagnetic in r²SCAN, unlike the real metal; the moments lower that metal by about 10 meV per Pd atom)."], "values": {"formation_energy_eV_per_atom": -0.895, "energy_above_hull_meV_per_atom": 22, "cohesive_energy_eV_per_atom": 4.97, "band_gap_eV": 0.0, "states_at_fermi_level_per_eV_per_atom": 0.5, "unenhanced_sommerfeld_coefficient_mJ_per_K2_per_mol_of_atoms": 1.19, "density_g_per_cm3": 8.26, "volume_Å3_per_atom": 16.77, "magnetic_order": "none", "dimensions_of_bonding": 3, "is_polar": false, "nearest_neighbours_Å": {"Sc–Pd": 2.67, "Pd–Pd": 2.78}, "neighbours": {"Sc1": "8 Pd (4 at 2.67 and 4 at 2.78 Å) and 4 Sc at 3.31 Å", "Sc2": "10 Pd at 2.73 to 2.91 Å and 3 Sc (2 at 3.31 and 1 at 3.52 Å)", "Pd1": "8 Pd (4 at 2.78 and 4 at 3.02 Å) and 4 Sc at 2.81 Å [cuboctahedron]", "Pd2": "6 Sc (2 at 2.78 and 4 at 2.86 Å) and 6 Pd (2 at 2.78 and 4 at 3.06 Å) [distorted cuboctahedron]", "Pd3": "6 Sc (2 at 2.67, 2 at 2.73 and 2 at 2.91 Å) and 7 Pd (2 at 3.02, 1 at 3.05 and 4 at 3.06 Å)"}, "lowest_mixture_of_other_formulas": [{"formula": "ScPd2", "space_group": "Pnma", "share_of_atoms": 0.562, "formation_energy_eV_per_atom": -0.907, "structure_is_from": "Alexandria"}, {"formula": "Sc3Pd4", "space_group": "R-3", "share_of_atoms": 0.438, "formation_energy_eV_per_atom": -0.918, "structure_is_by_analogy": true}], "energy_above_that_mixture_meV_per_atom": 17}, "structure": {"cell": {"a": 7.218, "b": 8.481, "c": 4.382}, "sites": [["Sc", "2a", 0, 0, 0], ["Sc", "4j", 0, 0.2922, 0.5], ["Pd", "2b", 0.5, 0, 0], ["Pd", "4e", 0.25, 0.25, 0], ["Pd", "4h", 0.2115, 0, 0.5]], "relaxed_in": "r²SCAN", "before_relaxation": {"source": "a calculated one from the Open Quantum Materials Database", "space_group": "Cmmm", "cell": {"a": 7.341, "b": 8.444, "c": 4.331}, "sites": [["Sc", "2a", 0, 0, 0], ["Sc", "4j", 0, 0.2901, 0.5], ["Pd", "2b", 0.5, 0, 0], ["Pd", "4e", 0.25, 0.25, 0], ["Pd", "4h", 0.2146, 0, 0.5]]}}, "notes_on_the_results": {"notes": ["The crystal lies 22 meV per atom above another structure of this formula, one from OQMD in space group Cmcm. That structure has a formation energy of −0.917 eV per atom and 16.9 Å³ per atom, and is listed with 16 atoms in its primitive cell. On its own mesh of k-points, that structure's gap is zero in r²SCAN.", "No lower state came from starting with parallel or opposed spins."]}, "run_times": {"relaxation_and_ground_state": ["The learned potential PET-MAD, first guess at the structure, which DFT may not use (8 atoms): 17 s on 4 vCPUs (AMD EPYC).", "r²SCAN single point, 9 runs (8 atoms): from 9 s (250 k-points, light settings) to 22 s (250 k-points, spin-polarised, light settings) on 4 vCPUs (AMD EPYC), summing to 2.2 min.", "r²SCAN single point, 3 runs (16 atoms, spin-polarised, light settings): from 8 s (120 k-points) to 12 s (5×5×5 k-mesh) on 16 vCPUs (AMD EPYC), summing to 32 s.", "r²SCAN relaxation, 2 runs (8 atoms, 5 steps): 8 s (288 k-points) and 13 s (686 k-points) on 16 vCPUs (AMD EPYC).", "r²SCAN single point with band energies (8 atoms, 336 k-points, bands at 274 k-points): 14 s on 16 vCPUs (AMD EPYC).", "Together these used 28 vCPU-minutes."]}}